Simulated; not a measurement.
{"formula": "Bi2TeS2", "space_group": "R3m", "property": "Seebeck coefficient against doping and temperature", "of": {"carriers": "electrons"}, "method": {"name": "Boltzmann equation at a constant relaxation time, on r²SCAN's bands with spin–orbit coupling and without rVV10", "program": "The DFT code and BoltzTraP2 26.3.1", "known_error": "In our tests on 18 doped crystals with gaps under 1 eV in r²SCAN, it missed 76 measured coefficients by 24 μV/K in the median, and nine in ten by under 100. Our checks add no k-points between the lines that a note describes, so a value can occasionally be off by several times what they show, above all where many bands cross near an edge, as in a supercell."}, "notes": ["The undoped values hang on the gap, and the coefficient above all on the assumption that electrons and holes have the same relaxation time.", "Each mass is that of one parabolic band with as many electrons and the same conductivity or Seebeck coefficient. Those are of the electrons alone, and count the undoped crystal's own among them.", "The values without an axis are for grains of all orientations side by side.", "While one sign of carrier conducts, the coefficient depends on how the relaxation time changes with energy, and not on its length. The second set of values has scattering in proportion to the density of states, which in doped crystals missed measurements by more, nearly always falling short, and sometimes had the wrong sign.", "Doping only moves the Fermi level in the static crystal's bands, which is crude at 10²¹ per cm³. Phonon drag and polarons are left out, and whether the crystal can be so doped or so heated isn't calculated.", "The remaining notes are on the crystal's structure and ground state.", "The ground state's two gaps alone don't show whether spin–orbit coupling has inverted the bands.", "Without spin–orbit coupling, the gap in r²SCAN+rVV10 of a compound of Pb, Bi or Po can be far wider than the real one, as it is in PbTe and Bi₂Te₃.", "With spin–orbit coupling a gap in r²SCAN+rVV10 is usually too narrow, unless the bands are inverted, so it needn't be nearer the real one than the gap without."], "caution": "Some of these results are doubtful; see the notes after them.", "values": {"net_doping_per_cm3": [1e+18, 1e+19, 1e+20, 1e+21], "seebeck_coefficient_microvolt_per_K": {"300 K": [-290, -124, -56, null], "600 K": [-107, -190, -105, null], "900 K": [-54, -108, -140, null]}, "seebeck_coefficient_with_scattering_by_density_of_states_microvolt_per_K": {"300 K": [-262, -79, 5, null], "600 K": [-194, -137, -28, null], "900 K": [-143, -132, -61, null]}, "seebeck_coefficient_by_axis_microvolt_per_K": {"a": {"300 K": [-292, -126, -60, null], "600 K": [-117, -197, -109, null], "900 K": [-75, -124, -144, null]}, "c": {"300 K": [null, null, -12, null], "600 K": [null, -141, -44, null], "900 K": [98, 30, -85, null]}}, "conductivity_over_relaxation_time_1e18_per_ohm_m_s": {"300 K": [0.12, 0.99, 6.7, null], "600 K": [0.45, 0.96, 6.3, null], "900 K": [1.6, 1.8, 6.1, null]}, "conductivity_over_relaxation_time_by_axis_1e18_per_ohm_m_s": {"a": {"300 K": [0.15, 1.3, 9.3, null], "600 K": [0.59, 1.3, 8.9, null], "900 K": [2.1, 2.4, 8.6, null]}, "c": {"300 K": [null, null, 1.5, null], "600 K": [0.18, 0.34, 1.3, null], "900 K": [0.56, 0.58, 1.2, null]}}, "undoped_seebeck_coefficient_microvolt_per_K": {"300 K": -142, "600 K": -73, "900 K": -47}, "undoped_seebeck_coefficient_with_scattering_by_density_of_states_microvolt_per_K": {"300 K": -322, "600 K": -197, "900 K": -144}, "undoped_seebeck_coefficient_by_axis_microvolt_per_K": {"a": {"300 K": -144, "600 K": -84, "900 K": -68}, "c": {"300 K": null, "600 K": null, "900 K": 106}}, "undoped_conductivity_over_relaxation_time_1e18_per_ohm_m_s": {"300 K": 0.021, "600 K": 0.43, "900 K": 1.6}, "undoped_conductivity_over_relaxation_time_by_axis_1e18_per_ohm_m_s": {"a": {"300 K": 0.026, "600 K": 0.55, "900 K": 2.1}, "c": {"300 K": 0.0093, "600 K": 0.17, "900 K": 0.56}}, "undoped_carriers_of_each_sign_per_cm3": {"300 K": 1.2e+17, "600 K": 3.4e+18, "900 K": 1.5e+19}, "fermi_level_above_the_conduction_band_bottom_eV": {"300 K": [-0.03, 0.05, 0.23, null], "600 K": [-0.05, 0.01, 0.21, null], "900 K": [-0.02, 0.01, 0.18, null]}, "conductivity_mass_in_electron_masses": {"300 K": [0.25, 0.28, 0.42, null], "600 K": [0.32, 0.33, 0.44, null], "900 K": [0.39, 0.4, 0.47, null]}, "seebeck_mass_in_electron_masses": {"300 K": [0.22, 0.22, 0.41, null], "600 K": [0.26, 0.27, 0.41, null], "900 K": [0.34, 0.34, 0.42, null]}, "highest_power_factor_over_relaxation_time_1e10_W_per_m_K2_s": {"300 K": 2.3, "600 K": 7.1, "900 K": 13}, "doping_at_that_power_factor_per_cm3": {"300 K": 2e+20, "600 K": 1e+20, "900 K": 2e+20}, "seebeck_coefficient_at_that_power_factor_microvolt_per_K": {"300 K": -50, "600 K": -92, "900 K": -114}, "with_a_coefficient_of_at_least_100_microvolt_per_K": {"highest_power_factor_over_relaxation_time_1e10_W_per_m_K2_s": {"300 K": 1.5, "600 K": 7.1}, "doping_at_that_power_factor_per_cm3": {"300 K": 7e+18, "600 K": 1e+20}, "seebeck_coefficient_at_that_power_factor_microvolt_per_K": {"300 K": -145, "600 K": -101}}, "gap_of_these_bands_eV": 0.21}, "structure": {"cell": {"a": 4.135, "c": 29.173}, "sites": [["Bi", "3a", 0, 0, 0], ["Bi", "3a", 0, 0, 0.2097], ["Te", "3a", 0, 0, 0.3957], ["S", "3a", 0, 0, 0.6035], ["S", "3a", 0, 0, 0.829]], "relaxed_in": "r²SCAN+rVV10", "starting_structure": "a calculated one, made by putting other elements into a structure from the Materials Project or the Crystallography Open Database and relaxing it with the learned potential PET-OMat"}, "ground_state": {"method": "r²SCAN+rVV10", "program": "dft", "energy_above_hull_meV_per_atom": 21, "magnetic_order": "none"}, "notes_on_the_results": {"notes": ["The undoped crystal's own electrons and holes change the coefficient by 10 μV/K or more up to 10¹⁹ per cm³ at 600 K and up to 10¹⁹ at 900 K, and the second set's often at heavier doping and lower temperature too. Those values hang on the gap, and on giving electrons and holes the same relaxation time. r²SCAN usually makes a gap too narrow. HSE06 gives these bands a gap of 0.31 eV.", "The bands have a gap of 0.21 eV, against a gap of 0.96 eV without spin–orbit coupling.", "Within 0.3 eV of their bottom, the conduction bands have minima at a point near k = (0.02, 0.01, 0.01) (one valley, with one spin). Here k is in the reciprocal axes of the conventional cell. Valleys with a barrier of under 15 meV between them count as one. Where the coupling parts the spins, a valley that is named for a point may lie beside it. Where two bands cross, the interpolation can make the crossing look like a valley.", "The sums count the calculated bands' states within 1.2 eV of the band edges, with BoltzTraP2's limit on the Fermi function's argument (fd._FD_XMAX) set to 60. For the second set, our script finds the mean squared velocity at each energy in bins of 0.005 meV, on up to eight randomly shifted k-meshes.", "BoltzTraP2 interpolated the bands from 1,207 k-points that symmetry leaves distinct, and misses further points near the edges by about 2 meV. The crystal's lattice planes lie up to 9.7 Å apart, so each k-point near a band edge was put on a line of 16 across the zone, at right angles to those planes. As a check, the sums were repeated with lines of half as many, and with a Fourier series that is smoother from one line to the next, and on a coarser mesh of the interpolated bands, each time with other random shifts. That changes the given tables of Seebeck coefficients and conductivities by 5% or less, with a coefficient's size taken as at least 86 μV/K and at most 500. Any that it changes by over 5%, or doesn't give, is null, as is an axis's coefficient wherever its conductivity is. So is any mass or power factor that rests on one, or itself changes by over 10%, or whose best doping isn't settled.", "A Seebeck coefficient is also null where the Fermi level would lie over 0.5 eV beyond the gap, which wasn't calculated.", "The highest power factor is sought among the dopings of 10¹⁷ to 10²¹ per cm³ that give the coefficient the carriers' own sign, and leave the Fermi level within 0.5 eV of the gap. At 300 and 600 K its coefficient is under 100 μV/K in size, so the carriers' own conduction of heat would leave a poor thermoelectric."]}, "run_times": {"this_property": ["r²SCAN single point, 2 runs (5 atoms): 4 s (100 k-points) and 9 s (338 k-points) on 4 vCPUs.", "r²SCAN single point with band energies, 2 runs (5 atoms, 200 k-points): 5 s (bands at 7 k-points) and 20 s (bands at 104 k-points) on 4 vCPUs (Intel Xeon).", "r²SCAN+SOC single point with band energies, 3 runs (5 atoms, 121 k-points): from 12 s (bands at 42 k-points) to 23 s (bands at 140 k-points) on 16 vCPUs (AMD EPYC), summing to 50 s.", "r²SCAN+SOC single point with band energies, 5 runs (5 atoms, 121 k-points): from 25 s (bands at 29 k-points) to 3.9 min (bands at 239 k-points) on 4 vCPUs, summing to 14 min.", "BoltzTraP2, band interpolation and Boltzmann transport, 4 runs (5 atoms, 10 bands): from 42 s to 87 s (both of those: 1,207 irreducible k-points) on 4 vCPUs (AMD EPYC), summing to 4.5 min.", "BoltzTraP2, band interpolation and search for valleys (5 atoms, 10 bands, 256 irreducible k-points): 18 s on 4 vCPUs (AMD EPYC).", "Together these used 90 vCPU-minutes."]}}